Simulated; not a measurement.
{"formula": "La2AuZn7", "space_group": "P-4m2", "property": "orbital make-up of the electronic states", "method": {"name": "r²SCAN, with Löwdin's projections of the states", "program": "our DFT code", "known_error": "In our tests on 61 crystals, our DFT code and VASP agreed within 0.05 eV on a centre and 1 point on a share nine times in ten, but another choice of orbitals often changes a share by 10 to 60% of itself, and typically moves a centre by 0.1 eV, or by 0.3 for an early metal's d and 0.7 for a metal's p."}, "notes": ["Our DFT code projects the states on free atoms' orbitals, made orthogonal by Löwdin's method, and our own script averages over energy, so counts and shares are approximate.", "A shell's centre is the mean energy of the middle 80% of its filled states, over all its element's atoms, and its marks are the means around their 10% and 90% points. Its count includes its share of the bonds, so a formally empty shell has one too.", "In our tests against measurement (in arXiv:1505.05245 and arXiv:2007.11150), r²SCAN put the d states of Zn and Cd 1.6 to 3.2 eV too high.", "Energies are from the Fermi level, and states are counted down to −12 eV, or −17 for La 5d and Zn 3d. A shell may have gaps between its marks, so its centre is a mean and needn't be a level. Weight in a distant band can pull a mark far out, and the centre too.", "Densities of states are of both spins, and are converged to about 5%, except beside narrow peaks and in dips. Those at the Fermi level are averaged over about 0.1 eV, so beside a steep edge they take in its tail.", "The d shell of La is wide enough to take in part of the neighbours' states, so its weight in the filled states and at the Fermi level can be too high.", "The f shell of La is empty in the free atom, so its count is mixed in from other states, and its weight in the filled states and at the Fermi level depends much on the projection.", "These states are calculated without spin–orbit coupling, which would split Au 5d."], "caution": "Some of these results are doubtful; see the notes after them.", "structure": {"cell": {"a": 4.39, "c": 10.209}, "sites": [["La", "2g", 0, 0.5, 0.2522], ["Au", "1a", 0, 0, 0], ["Zn", "1b", 0.5, 0.5, 0], ["Zn", "1c", 0.5, 0.5, 0.5], ["Zn", "1d", 0, 0, 0.5], ["Zn", "2g", 0, 0.5, 0.6251], ["Zn", "2g", 0, 0.5, 0.8659]], "relaxed_in": "r²SCAN", "starting_structure": "a calculated one from the Alexandria database"}, "values": {"filled_shells": {"La 5d": {"electrons_per_atom": 2.8, "centre_eV": -1.94, "lower_mark_eV": -6.1, "upper_mark_eV": -0.2}, "La 4f": {"electrons_per_atom": 0.2, "centre_eV": -1.47, "lower_mark_eV": -5.4, "upper_mark_eV": -0.2}, "Au 5d": {"electrons_per_atom": 9.7, "centre_eV": -4.85, "lower_mark_eV": -6.4, "upper_mark_eV": -3.7}, "Zn 3d": {"electrons_per_atom": 10.0, "centre_eV": -7.32, "lower_mark_eV": -7.8, "upper_mark_eV": -6.7}}, "states_at_the_fermi_level_per_eV_per_atom": 0.78, "mean_states_per_eV_per_atom_in_ranges_from_the_fermi_level": {"−1.5 to 0 eV": 0.51, "−0.3 to 0 eV": 0.72, "0 to 0.3 eV": 0.62, "0 to 1.5 eV": 0.41}, "shares_at_the_fermi_level_percent": {"La 5d": 50, "La 4f": 3, "Au 5d": 1, "Zn 3d": 1, "the rest": 45}, "states_at_the_fermi_level_per_eV_per_atom_of_its_element": {"La 5d": 1.95, "La 4f": 0.12, "Au 5d": 0.097, "Zn 3d": 0.013}}, "ground_state": {"method": "r²SCAN", "program": "our DFT code", "energy_above_hull_meV_per_atom": 33, "magnetic_order": "none"}, "notes_on_the_results": {"notes": ["Within 1.5 eV of the Fermi level the density of states, per eV and atom and averaged over about 0.1 eV, is highest (0.78) at the Fermi level. It stays above half of that from −1.13 to +0.53 eV. Within 1.5 eV of the Fermi level it is lowest (0.29) at +1.30 eV.", "The rest of the states lies in shells that aren't named, such as most elements' outer s, or in no orbital, as between the atoms. At the Fermi level it is so large that the named shells are a poor description. Most metals' empty p shells aren't projected on, so their neighbours' counts and shares take in part of that weight."]}, "run_times": {"this_property": ["Our DFT code, r²SCAN single point with density of states (10 atoms, 256 k-points, 1,575-point k-mesh for the density of states): 35 s on 16 vCPUs (AMD EPYC)."]}}